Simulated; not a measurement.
{"formula": "Y3Mg2RhIr2In", "space_group": "Amm2", "property": "surface energy and work function", "of": {"face": "(0 1 1)", "terminations": ["In, with YMgRh at 1.57 Å beneath it as cut", "Ir, with Y at 0.50 Å beneath it as cut"]}, "method": {"name": "r²SCAN on a slab", "program": "dft", "known_error": "In our r²SCAN tests, work functions were 0.2 eV too low on average and up to 0.7 (37 faces of 16 crystals), and five elements' mean surface energies within 21% of measurement; compounds' are untested."}, "notes": ["The surface stress is rough: in our test on one face of a metal, it went from 0.8 to 1.9 N/m with the mesh and the thickness.", "The cut breaks 13.6 Y–In (3.19 to 3.29 Å), 6.8 Ir–In (2.85 Å), 6.8 Y–Ir (2.99 Å), 6.8 Y–Mg (3.32 Å), 3.4 Mg–Ir (2.81 Å) and 3.4 Y–Rh (3.02 Å) bonds per nm², for the two new faces together.", "The slab's two sides differ, so its energy and stress are their means, and any pair of numbers is in the order of the terminations.", "The slab is bare and stoichiometric. A learned potential (PET-OMat) chose its cut and starting positions, from which r²SCAN relaxed it, with its middle held. A reconstruction may have been missed, and no other thickness was tried.", "The values leave out spin–orbit coupling."], "structure": {"cell": {"a": 3.998, "b": 12.688, "c": 7.356}, "sites": [["Y", "2a", 0, 0, 0], ["Y", "4d", 0, 0.2049, 0.3776], ["Mg", "4e", 0.5, 0.1231, 0.7096], ["Rh", "2a", 0, 0, 0.5874], ["Ir", "4e", 0.5, 0.1683, 0.0824], ["In", "2b", 0.5, 0, 0.3387]], "relaxed_in": "r²SCAN", "starting_structure": "a calculated one from the Open Quantum Materials Database", "slab": {"atoms": 18, "thickness_A": 12.7, "surface_cell": {"a": 4.0, "b": 7.33, "gamma": 90.0}}}, "values": {"mean_surface_energy_J_per_m2": 1.32, "work_function_eV": [3.83, 3.63], "mean_tensile_surface_stress_averaged_over_directions_N_per_m": 1.1, "outer_atoms_move_out_from_slab_middle_A": [{"In": -0.01}, {"Ir": -0.28}]}, "ground_state": {"method": "r²SCAN", "program": "dft", "energy_above_hull_meV_per_atom": 24, "magnetic_order": "none"}, "notes_on_the_results": {"notes": ["Another cut of this face gives 1.3 J/m², as the mean of its two sides."]}, "run_times": {"this_property": ["The learned potential PET-OMat, first guess at the structure, which DFT may not use (9 atoms): 11 s on 4 vCPUs (AMD EPYC).", "The learned potential PET-OMat, screening and relaxations of candidate slabs, 4 runs (at most 112 atoms): from 42 s (1 face) to 3.2 min (12 faces) on 16 vCPUs, summing to 5.4 min.", "r²SCAN relaxation in a fixed cell, 7 runs (cell with vacuum): from 18 s (18 atoms, 50 k-points, 4 steps) to 4.6 min (54 atoms, 20 k-points, 6 steps) on 16 vCPUs, summing to 8.7 min.", "r²SCAN single point, 12 runs: from 22 s (9 atoms, 1,232 k-points) to 4.6 min (54 atoms, 42 k-points, cell with vacuum) on 16 vCPUs, summing to 13 min.", "Together these used 7.3 vCPU-hours.", "These runs were for 7 cuts of its faces together."]}}